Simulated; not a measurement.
{"formula": "Ti10Ga3Sb3", "space_group": "P-62m", "property": "optical response and colour of a metal", "method": {"name": "r²SCAN", "program": "dft", "known_error": "In our tests on 21 metals, its reflectance near 633 nm missed the measured one by 4 percentage points in the median, but by 19 to 28 in copper, TiN and AuAl₂, and in an earlier test by 38 in VN."}, "notes": ["The spectrum is that of independent particles, without local fields or spin–orbit coupling. The free electrons' damping isn't calculated, but taken as 0.1 eV. The transitions between bands are smeared by 0.1 eV, and their lifetimes, which would smooth peaks and dips, are left out.", "A reflectance is a flat surface's at normal incidence, and the colour is that of its mirror reflection in daylight. They and ε are means over polarisations. The film is free-standing and has that mean ε, and the sunlight is AM1.5G. The sphere is far smaller than the wavelength, and a value for a range is a mean over photon energy.", "The lowest plasmon is taken as the first energy at which ε₁ rises through zero with an ε₂ under 2, or under 5 if that zero is sharp. The strongest peak of energy loss can lie far higher. Over 8 eV ε₁ often grazes zero, so the plasmon can be many eV wide, and another zero could have counted. Its energy hasn't been tested against measurement."], "values": {"unscreened_plasma_energy_of_free_electrons_eV": 2.14, "least_unscreened_plasma_energy_over_polarisations_eV": 1.81, "polarisation_of_plasmon_and_onset": "along c", "lowest_plasmon_eV": 17.31, "interband_onset_eV": null, "reflectance_percent": {"450 nm": 41, "550 nm": 52, "633 nm": 57, "650 nm": 56}, "permittivity_at_633_nm": {"ε1": -1.5, "ε2": 22}, "interband_ε2": {"0.5 eV": 48, "0.75 eV": 35, "1 eV": 32, "1.25 eV": 33, "1.5 eV": 30, "2 eV": 21, "3 eV": 11, "5 eV": 9.5}, "plasmonic_quality_−ε1/ε2_at_633_nm": 0.07, "colour_CIELAB": {"L*": 77, "a*": 1, "b*": 11, "C*": 11}, "sunlight_absorbed_by_an_opaque_piece_percent": 46, "daylight_through_a_10_nm_film_percent": 27, "width_of_hyperbolic_range_eV": 0.0, "absorption_of_a_small_sphere_in_water_um2_per_um3": {"400 to 700 nm": 17, "700 to 1350 nm": 4.5}, "mean_interband_ε2_from_800_to_2500_nm": 34}, "structure": {"cell": {"a": 7.812, "c": 5.31}, "sites": [["Ti", "3f", 0.2502, 0, 0], ["Ti", "3g", 0.7601, 0, 0.5], ["Ti", "4h", "1/3", "2/3", 0.2398], ["Ga", "3f", 0.6138, 0, 0], ["Sb", "3g", 0.3971, 0, 0.5]], "relaxed_in": "r²SCAN", "starting_structure": "a calculated one from the Materials Project"}, "ground_state": {"method": "r²SCAN", "program": "dft", "energy_above_hull_meV_per_atom": 48, "magnetic_order": "none"}, "notes_on_the_results": {"notes": ["The free electrons' plasma energy is 2.14 eV (1.8 across c and 2.7 along c). The plasmon is given for light polarised along c, where the crystal conducts best. That polarisation's ε₁ first rises through zero at 0.79 eV, but with an ε₂ of 34 that is too damped to count as a plasmon. The lowest zero that is sharp, or has little loss, is the plasmon at 17.31 eV.", "For light polarised along c, the ε₂ of the transitions between bands is already over 1 at 0.3 eV, the lowest energy that is looked at, so no onset is given. A clear window, in which it stays under 1 just above the plasmon, is looked for only where the plasmon lies under 5 eV.", "The absorption of a small sphere of it in water has no strong, clear peak between 0.5 and 5 eV, but rises to 45 μm² per μm³ by 5 eV. The sphere's plasmon needs ε₁ near −3.5 and a small ε₂.", "From 2.37 eV to 2.85 eV, ε₁ is negative for one polarisation and positive for another, and that is the widest of several such stretches. But to count as hyperbolic it has to be larger in size than ε₂ in both, and no such range is 0.05 eV wide. Within that stretch it comes nearest at 2.72 eV, where ε is 1.9 + 10i across c and −2.2 + 11i along c."]}, "run_times": {"this_property": ["r²SCAN single point with independent-particle optics (16 atoms, 288 k-points, 237 bands, k·p interpolation between the k-points): 3.1 min on 4 vCPUs (AMD EPYC)."]}}